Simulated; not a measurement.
{"formula": "La2Mg3Pt2Al", "space_group": "Cm", "property": "plasma frequency and Fermi velocity", "method": {"name": "r²SCAN", "program": "The DFT code and BoltzTraP2 26.3.1", "known_error": "In our tests on 28 metals, its plasma frequencies missed the measured ones by 13% in the median and were mostly too high, most of all in the magnets Fe and FeSn, at 1.7 and 2.6 times the measured."}, "notes": ["BoltzTraP2 interpolated the bands from 845 irreducible k-points. The sums over the Fermi surface are at 300 K, without spin–orbit coupling. The plasma frequency is Drude's, unscreened. All electrons are taken to have one mean free path λ, which isn't calculated. Correlations that make electrons heavier are left out."], "structure": {"cell": {"a": 10.387, "b": 4.385, "c": 7.976, "beta": 90.7}, "sites": [["La", "2a", 0, 0, 0], ["La", "2a", 0.1193, 0, 0.5146], ["Mg", "2a", 0.401, 0, 0.3057], ["Mg", "2a", 0.4039, 0, 0.6967], ["Mg", "2a", 0.7156, 0, 0.1952], ["Pt", "2a", 0.2756, 0, 0.987], ["Pt", "2a", 0.8311, 0, 0.5143], ["Al", "2a", 0.7186, 0, 0.8099]], "relaxed_in": "r²SCAN", "starting_structure": "a calculated one from the Open Quantum Materials Database"}, "values": {"plasma_frequency_eV": 2.92, "rms_fermi_velocity_1e5_m_per_s": 3.92, "resistivity_times_mean_free_path_1e-16_ohm_m2": 24.3, "lowest_plasma_frequency_eV": 2.35, "highest_plasma_frequency_eV": 3.74, "resistivity_times_mean_free_path_along_best_axis_1e-16_ohm_m2": 16.0, "resistivity_times_mean_free_path_along_worst_axis_1e-16_ohm_m2": 33.9}, "ground_state": {"method": "r²SCAN", "program": "dft", "energy_above_hull_meV_per_atom": 9, "magnetic_order": "none"}, "notes_on_the_results": {"notes": ["The plasma frequency is 3.74 eV along b, 2.48 at 19° from [101] and 2.35 at 4° from [10−1], with a root mean square of 2.92. On their own k-mesh, these sums have 0.48 states per eV and atom at the Fermi level.", "The resistivity times λ is 16.0 × 10⁻¹⁶ Ω m² along b, 31.6 at 26° from [101] and 33.9 at 11° from [10−1], with a harmonic mean of 24.3."]}, "run_times": {"this_property": ["r²SCAN single point with band energies, 5 runs (8 atoms, 240 k-points): from 13 s (bands at 124 k-points) to 32 s (bands at 845 k-points) on 16 vCPUs (AMD EPYC), summing to 1.9 min.", "BoltzTraP2, band interpolation and Boltzmann transport, 3 runs (8 atoms, 6 bands): from 4 s (124 irreducible k-points) to 7 s (845 irreducible k-points) on 4 vCPUs (AMD EPYC), summing to 15 s.", "Together these used 31 vCPU-minutes."]}}